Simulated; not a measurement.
{"formula": "CuUCl6", "space_group": "C2/m", "property": "refractive index and optical absorption", "method": {"name": "r²SCAN+rVV10 by independent particles, moved to HSE06's gap, without excitons, local fields, phonons or spin–orbit coupling", "program": "dft", "known_error": "We have no test on magnets, and in our tests on 54 other crystals with direct gaps over 1.2 eV, it missed the refractive index measured below the gap by 3% on average."}, "notes": ["Spin–orbit coupling, which is left out, splits a partly filled f shell, and may change the gap and this spectrum markedly.", "The onsets share the error of HSE06's gap. We have no test on such magnets, and in our tests on four magnetic dioxides of actinides HSE06 missed the measured gap by 0.3 eV on average.", "Coordinates of k are in the reciprocal axes of the conventional cell.", "The remaining notes are on the crystal's structure and ground state.", "r²SCAN binds monovalent Cu in halides too weakly against divalent Cu and the metal, by 0.3 to 0.5 eV for each Cu atom in our tests against measurement. So it makes the real CuCl, CuBr and CuI unstable, and halides with less Cu too stable.", "A partly filled 5f shell has several states in r²SCAN, and a calculation can end in one that is up to 0.1 eV per atom above the lowest, with another gap and another ranking of the magnetic orders. In our tests against measurement, r²SCAN bound uranium's fluorides and chlorides too strongly, by 0.06 to 0.24 eV per atom, and most at its highest valences.", "The ground state's moments on uranium are the spins alone, without the orbital moments that spin–orbit coupling brings. The real moments on uranium, and their order, may be quite different, or they may vanish.", "r²SCAN puts the filled 5f levels of uranium too high and the empty ones too low, so the real gap may be much wider than r²SCAN's, as it was by 1.5 to 2 eV in our tests of three dioxides.", "r²SCAN+rVV10 can choose the wrong magnetic order, or give one to a crystal that really has none."], "caution": "Some of these results are doubtful; see the notes after them.", "values": {"refractive_index_at_long_wavelengths": 2.28, "electronic_permittivity": 5.25, "refractive_index_at_589_nm": 2.85, "refractive_index_at_589_nm_by_polarisation": {"at 55° from c": 2.25, "along b": 2.03, "at 35° from a": 4.26}, "birefringence_at_long_wavelengths": 0.55, "birefringence_at_589_nm": 2.228, "abbe_number": null, "onset_of_direct_absorption_at_1_per_μm_eV": 1.76, "onset_above_band_gap_eV": 0.16, "onset_of_direct_absorption_at_10_per_μm_eV": 1.82, "direct_absorption_at_589_nm_per_μm": 9.5, "efficiency_of_an_ideal_solar_cell_0.5_μm_thick_by_direct_absorption_percent": 25.4}, "structure": {"cell": {"a": 6.2, "b": 11.037, "c": 6.201, "beta": 110.31}, "sites": [["Cu", "2a", 0, 0, 0], ["U", "2d", 0, 0.5, 0.5], ["Cl", "4i", 0.2522, 0, 0.7482], ["Cl", "8j", 0.2403, 0.1608, 0.2407]], "relaxed_in": "r²SCAN+rVV10", "starting_structure": "a calculated one from the Alexandria database"}, "ground_state": {"method": "r²SCAN+rVV10", "program": "dft", "energy_above_hull_meV_per_atom": 19, "magnetic_order": "ferromagnetic", "kind_of_order_is_decided_in_this_method": false}, "notes_on_the_results": {"notes": ["Every transition is moved up by 1.12 eV, which makes the least direct gap 1.64 eV, as in HSE06. The band gap in HSE06 is 1.60 eV, and without phonons nothing is absorbed between the two.", "The transition across r²SCAN+rVV10's least direct gap, at a point near k = (0.48, 0, −0.52), is forbidden or nearly so: its Kane energy 2|p|²/m is under 0.01 eV. No transition at that point up to 3.0 eV higher has a mean Kane energy of 1 eV.", "Some polarisation reaches 1 per μm at 1.74 eV, and at 2.13 eV all of them do, a spread of 0.39 eV. The first polarisation lies at 54° from c and the last at 34° from c, 88° apart.", "Up to 9 eV, the mean ε₂, smoothed by 0.1 eV, has 5 peaks, of which the lowest in energy and the most prominent are 9.3 at 2.3 eV, 2.5 at 3.4 eV, 2.5 at 6.8 eV and 4.2 at 8.3 eV.", "Light of 589 nm lies above the direct gap, so the index there is the real part of a complex one, which we haven't tested and which can change fast with the wavelength. The mean index doesn't rise from 656 nm to 486, where it is 2.81 and 1.16, so it has no Abbe number.", "The mean indices, the absorption, its onsets and the efficiency are from n and k averaged over the three principal polarisations, whose permittivities are the eigenvalues of the complex tensor. The electronic permittivity is the mean of those eigenvalues in the static limit, and so needn't be the mean index squared. At 589 nm the three polarisations have indices of 2.03, 2.25 and 4.26, and coefficients 4πk/λ of 2.9, 25 and 0.66 per μm. The onsets that are given for single polarisations are for linear ones, which needn't be these. Where the polarisations differ much, a real film or powder can be far from their mean, depending on its grains' size and orientation.", "Sunlight (AM1.5G) offers 25.5 mA/cm² above the band gap of 1.60 eV, of which a film 500 nm thick on a mirror, with no reflection at its front, absorbs 21.3. With only the radiative loss of a perfect absorber with that gap, a film's efficiency would be 25.4%. That is as uncertain as the absorption near the edge.", "The shift exceeds the gap that it corrects, so the strength of the absorption near the edge is uncertain. Where that absorption is strong, the index is uncertain too, even at long wavelengths. In a magnet one shift for all transitions is crude, and those within an ion's own shell, which colour many such crystals, are missing. Local fields would lower the index and the absorption most for light polarised perpendicular to its layers. In our tests on four layered semiconductors, that index less the one within the layers was 0.2 to 0.6 too high, so a large birefringence may be half the real one, and a small one many times too small or of the wrong sign. With uranium, spin–orbit coupling could lower the edge by anything from almost nothing to about 1.2 eV, and no value from this spectrum is corrected for that. If p, d or f levels of uranium form a band edge, spin–orbit coupling mixes them, which can brighten a weak or forbidden transition, though not one that parity forbids, and can shrink the spread between polarisations. r²SCAN+rVV10 misplaces the f levels of uranium, so the transitions from or to them are unreliable.", "The remaining notes are on the crystal's structure and ground state.", "Another structure of this formula, one built by analogy with a form of RbUCl₆, in space group Cm, lies 18 meV per atom below the crystal.", "The magnetic order is undecided, since the lowest states are too close to rank with confidence."]}, "run_times": {"this_property": ["HSE06 single point with band energies, 2 runs (8 atoms, 36 k-points, bands at 7 k-points, spin-polarised): 2.2 to 3.1 min each on 16 vCPUs (AMD EPYC).", "PBEsol+U single point, 2 runs (8 atoms, 18 k-points, spin-polarised): 6 to 8 s each on 4 vCPUs (AMD EPYC).", "PBEsol+U search for the lowest filling of the orbitals (8 atoms, 18 k-points, spin-polarised, light settings): 49 s on 4 vCPUs (AMD EPYC).", "r²SCAN+rVV10 single point with independent-particle optics, 2 runs (8 atoms, 216 k-points, spin-polarised): 34 s (1 k-point for the optics, 25 empty bands) and 2.3 min (49 empty bands, k·p interpolation between the k-points) on 16 vCPUs (AMD EPYC).", "Together these used 2.2 vCPU-hours."]}}